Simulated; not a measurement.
{"material": "HfO2 with Ce on 3.12% of the cation sites, stress-free", "series": ["Fluorite oxides with 1 Ce on cation sites, in a cell of 32 formula units, stress-free: the host changes", "HfO2 with 1 X on cation sites, in a cell of 32 formula units, stress-free: the element X changes", "HfO2 with n Ce on cation sites, in a cell of 32 formula units, stress-free: the number n changes"], "method": "Plane-wave PAW DFT in our DFT code, with static nuclei, in a neutral periodic cell of 32 formula units, Hf31CeO64. Structures were searched with the learned potential PET-MAD, which also proposed the steps, and relaxed on r²SCAN+rVV10's forces at the k-point (¼, ¼, ¼). Values in r²SCAN, PBEsol and LDA are each relaxed again in that functional, on its own lattice, and HSE06's are single points on the r²SCAN+rVV10 structures. Energies, gaps and charges are taken on four k-points that include Γ, after a search for lower electronic states, which also tries spin in the main method, and in the others if the gap is narrow. A gap is between the last filled and the first empty level there, a defect's included. The smooth cutoff is centred at 570 eV, or 510 eV in HSE06. The cell's edges are free and its angles held, but for the monoclinic phase's own. The polar phase's long axis is a, its polar and spacer layers alternate along b, and its polar axis is c. Space groups are those of the pure oxides. Each phase was tested for a plateau by relaxing its atoms further, towards 0.001 eV/Å, and then its cell if they moved, and any fall of over 0.5 meV per formula unit was kept. The cations are in one fixed quasi-random arrangement. Coordinations are Hoppe's effective ones, with their weighted bond lengths. The search for the tetragonal phase leans against forms in which Hf and Zr lose their eighth bond, and of two searches for a sevenfold phase, one that keeps it whole is preferred to one that half collapses. Two cells' levels are lined up by the mean electrostatic potential at their O atoms. There is no vibrational, surface or interface energy.", "known_errors": ["The checks against measurements give mean differences, for r²SCAN+rVV10 unless another method is named. Our marks were set beforehand. A value's is in brackets, and changes between compositions or stresses have to be within 50% of their size, with 80% going the right way.", "The polar phase's lattice constants, against measured ones of HfO2 with Ce, Y or Zr and of ZrO2: 0.6% off on 16 values (mark 1%). This met our marks.", "The HSE06 gap, against a film of Hf0.5Zr0.5O2: 6% too high on 1 value (mark 10%). This met our marks.", "The tetragonal phase's energy over the monoclinic's at 0 K, against the heats of that change in hot HfO2 and ZrO2: 28% too high on 2 values (mark 30%); the change is 98% off. This missed our marks.", "Whether the dopants with which one lab found a high remanent polarisation (Y, La, Sr, Ba, Nd, Sm and Er) favour polar over monoclinic HfO2, at 6.25%, more than those with a low one (Al, Ga, In, Mg, Co and Ni): 42 of 42 pairs go the right way. This met our marks. The order within either group wasn't tested.", "Which way HfO2's phases move with more Y, Sr, Ba, Mg or Ce, against experiment: 5 of 6 go the right way. This met our marks. The wrong one is Mg's.", "Other dopants weren't checked, nor the effects of vacancies or strain.", "VASP's r²SCAN+rVV10 differs by 6% on 23 energies (of 36 meV per formula unit on average).", "In undoped crystals, on 33 energies (of 47 meV per formula unit on average), the differences from the RPA are 6% for r²SCAN+rVV10, 33% for r²SCAN, 13% for PBEsol, 35% for LDA and 50% for HSE06.", "A doped cell's stress-free phases are searched twice, the second time harder. So a lower form may remain.", "Another quasi-random arrangement of the dopants changed 84 energies between phases by 24% on average, and 28 meV per formula unit at most."], "energy_over_the_polar_phase_meV_per_formula_unit": {"monoclinic (P2₁/c)": {"r²SCAN+rVV10": -36.3, "r²SCAN": -53.9, "PBEsol": -53.3, "LDA": -41.5, "HSE06": -62.7, "methods_agree_on_the_sign": "yes"}, "antipolar orthorhombic (Pbca)": {"r²SCAN+rVV10": -18.0, "r²SCAN": -14.3, "PBEsol": -15.0, "LDA": -16.9, "HSE06": -11.8, "methods_agree_on_the_sign": "yes"}, "tetragonal (P4₂/nmc)": {"r²SCAN+rVV10": 73.8, "r²SCAN": 75.7, "PBEsol": 67.3, "LDA": 59.2, "HSE06": 70.2, "methods_agree_on_the_sign": "yes"}, "non-polar orthorhombic (Pbcn)": {"r²SCAN+rVV10": 66.2, "r²SCAN": 21.7, "PBEsol": 63.1, "LDA": 121.9, "HSE06": -2.5, "methods_agree_on_the_sign": "no"}}, "lowest_of_these": {"r²SCAN+rVV10": "monoclinic", "r²SCAN": "monoclinic", "PBEsol": "monoclinic", "LDA": "monoclinic", "HSE06": "monoclinic"}, "changes": {"from": "HfO2, stress-free", "the monoclinic (P2₁/c) phase's energy over the polar phase's, in meV per formula unit": {"r²SCAN+rVV10": 7.9, "r²SCAN": 7.8, "PBEsol": 7.5, "LDA": 8.1, "HSE06": 6.6, "methods_agree_on_the_sign": "yes"}, "the antipolar orthorhombic (Pbca) phase's energy over the polar phase's, in meV per formula unit": {"r²SCAN+rVV10": 1.8, "r²SCAN": 1.7, "PBEsol": 1.7, "LDA": 1.7, "HSE06": 1.6, "methods_agree_on_the_sign": "too close to tell"}, "the tetragonal (P4₂/nmc) phase's energy over the polar phase's, in meV per formula unit": {"r²SCAN+rVV10": -7.5, "r²SCAN": -7.0, "PBEsol": -8.0, "LDA": -9.1, "HSE06": -7.0, "methods_agree_on_the_sign": "yes"}, "the non-polar orthorhombic (Pbcn) phase's energy over the polar phase's, in meV per formula unit": {"r²SCAN+rVV10": 0.3, "r²SCAN": 1.3, "PBEsol": 0.5, "LDA": -1.1, "HSE06": 1.6, "methods_agree_on_the_sign": "too close to tell"}, "the polar phase's gap, in eV": {"r²SCAN+rVV10": -2.55, "r²SCAN": -2.6, "PBEsol": -2.25, "LDA": -2.17, "HSE06": -2.07, "methods_agree_on_the_sign": "yes"}, "the polar phase's last filled and first empty levels, in eV": {"HSE06": [0.01, -2.07]}}, "phases": {"polar orthorhombic (Pca2₁)": {"search": "PET-MAD relaxed 51 starts, of which 51 kept this phase, and r²SCAN+rVV10 refined 2.", "r²SCAN+rVV10": {"a_b_c_A": [5.241, 5.032, 5.058], "volume_per_cation_site_A3": 33.35, "by_element": {"Ce": {"coordination": 6.7, "bond_A": 2.256, "bader_charge_e": 2.41}, "Hf": {"coordination": 6.8, "bond_A": 2.133, "bader_charge_e": 2.73}, "O": {"coordination": 3.4, "bond_A": 2.134, "bader_charge_e": -1.36}}, "mean_anion_shifts_from_fluorite_A": {"tetragonal_along_a": 0.35, "polar_along_c": 0.284, "antipolar_along_c": 0.284}, "rms_shift_from_the_pure_phase_A": 0.05}, "r²SCAN": {"a_b_c_A": [5.257, 5.044, 5.074]}, "PBEsol": {"a_b_c_A": [5.238, 5.032, 5.056]}, "LDA": {"a_b_c_A": [5.191, 4.992, 5.012]}, "gap_eV": {"r²SCAN+rVV10": 2.43, "r²SCAN": 2.38, "PBEsol": 2.13, "LDA": 2.2, "HSE06": 4.07}}, "monoclinic (P2₁/c)": {"search": "PET-MAD relaxed 51 starts, of which 51 kept this phase, and r²SCAN+rVV10 refined 2.", "r²SCAN+rVV10": {"a_b_c_A": [5.272, 5.105, 5.195], "angles_deg": [90.0, 90.0, 99.2], "volume_per_cation_site_A3": 34.51, "by_element": {"Ce": {"coordination": 6.7, "bond_A": 2.244, "bader_charge_e": 2.41}, "Hf": {"coordination": 6.7, "bond_A": 2.128, "bader_charge_e": 2.72}, "O": {"coordination": 3.4, "bond_A": 2.131, "bader_charge_e": -1.36}}}, "r²SCAN": {"a_b_c_A": [5.308, 5.129, 5.192], "angles_deg": [90.0, 90.0, 99.4]}, "PBEsol": {"a_b_c_A": [5.283, 5.112, 5.187], "angles_deg": [90.0, 90.0, 99.5]}, "LDA": {"a_b_c_A": [5.225, 5.064, 5.153], "angles_deg": [90.0, 90.0, 99.5]}, "gap_eV": {"r²SCAN+rVV10": 2.47, "r²SCAN": 2.42, "PBEsol": 2.18, "LDA": 2.25, "HSE06": 4.1}, "last_filled_and_first_empty_levels'_shifts_from_the_polar_phase_eV": {"HSE06": [0.03, 0.07]}}, "antipolar orthorhombic (Pbca)": {"search": "PET-MAD relaxed 51 starts, of which 51 kept this phase, and r²SCAN+rVV10 refined 2.", "r²SCAN+rVV10": {"a_b_c_A": [5.229, 5.007, 5.061], "volume_per_cation_site_A3": 33.13, "by_element": {"Ce": {"coordination": 6.8, "bond_A": 2.258, "bader_charge_e": 2.41}, "Hf": {"coordination": 6.9, "bond_A": 2.135, "bader_charge_e": 2.73}, "O": {"coordination": 3.4, "bond_A": 2.136, "bader_charge_e": -1.36}}}, "r²SCAN": {"a_b_c_A": [5.239, 5.022, 5.076]}, "PBEsol": {"a_b_c_A": [5.227, 5.006, 5.059]}, "LDA": {"a_b_c_A": [5.186, 4.965, 5.015]}, "gap_eV": {"r²SCAN+rVV10": 2.55, "r²SCAN": 2.49, "PBEsol": 2.26, "LDA": 2.33, "HSE06": 4.17}, "last_filled_and_first_empty_levels'_shifts_from_the_polar_phase_eV": {"HSE06": [-0.12, -0.01]}}, "tetragonal (P4₂/nmc)": {"search": "PET-MAD relaxed 51 starts, of which 51 kept this phase, and r²SCAN+rVV10 refined 2.", "r²SCAN+rVV10": {"a_b_c_A": [5.186, 5.058, 5.058], "volume_per_cation_site_A3": 33.18, "by_element": {"Ce": {"coordination": 7.6, "bond_A": 2.286, "bader_charge_e": 2.42}, "Hf": {"coordination": 6.6, "bond_A": 2.14, "bader_charge_e": 2.74}, "O": {"coordination": 3.3, "bond_A": 2.144, "bader_charge_e": -1.36}}, "rms_shift_from_the_pure_phase_A": 0.04, "share_of_Hf_and_Zr_with_eight_bonds_of_those_that_vacancies_allow": 1}, "r²SCAN": {"a_b_c_A": [5.21, 5.07, 5.07]}, "PBEsol": {"a_b_c_A": [5.175, 5.056, 5.056]}, "LDA": {"a_b_c_A": [5.109, 5.015, 5.015]}, "gap_eV": {"r²SCAN+rVV10": 2.8, "r²SCAN": 2.73, "PBEsol": 2.48, "LDA": 2.5, "HSE06": 4.33}, "last_filled_and_first_empty_levels'_shifts_from_the_polar_phase_eV": {"HSE06": [-0.19, 0.07]}}, "non-polar orthorhombic (Pbcn)": {"search": "PET-MAD relaxed 51 starts, of which 51 kept this phase, and r²SCAN+rVV10 refined 2.", "r²SCAN+rVV10": {"a_b_c_A": [5.708, 4.924, 5.211], "volume_per_cation_site_A3": 36.61, "by_element": {"Ce": {"coordination": 5.8, "bond_A": 2.224, "bader_charge_e": 2.44}, "Hf": {"coordination": 5.8, "bond_A": 2.082, "bader_charge_e": 2.74}, "O": {"coordination": 2.9, "bond_A": 2.085, "bader_charge_e": -1.36}}}, "r²SCAN": {"a_b_c_A": [5.741, 4.923, 5.232]}, "PBEsol": {"a_b_c_A": [5.711, 4.925, 5.208]}, "LDA": {"a_b_c_A": [5.635, 4.905, 5.153]}, "gap_eV": {"r²SCAN+rVV10": 2.6, "r²SCAN": 2.57, "PBEsol": 2.34, "LDA": 2.38, "HSE06": 4.32}, "last_filled_and_first_empty_levels'_shifts_from_the_polar_phase_eV": {"HSE06": [-0.37, -0.12]}}}, "r²SCAN+rVV10_structure_of_the_polar_phase": {"cell_A": [[10.482, 0.0, 0.0], [0.0, 10.065, 0.0], [0.0, 0.0, 10.115]], "fractional_positions": {"Ce": "0.0106 0.0018 0.0042", "Hf": "0.0166 0.0089 0.5001; 0.9845 0.2452 0.2527; 0.9840 0.2420 0.7504; 0.0161 0.5092 0.9993; 0.0175 0.5088 0.4997; 0.9832 0.7387 0.2520; 0.9841 0.7379 0.7452; 0.2371 0.0096 0.2540; 0.2346 0.0096 0.7482; 0.2666 0.2411 0.9995; 0.2661 0.2421 0.5007; 0.2344 0.5096 0.2496; 0.2340 0.5083 0.7506; 0.2687 0.7392 0.9996; 0.2678 0.7420 0.5006; 0.5166 0.0085 0.0000; 0.5169 0.0094 0.4997; 0.4837 0.2426 0.2498; 0.4837 0.2409 0.7503; 0.5158 0.5084 0.9995; 0.5161 0.5090 0.4997; 0.4840 0.7422 0.2497; 0.4842 0.7416 0.7495; 0.7333 0.0105 0.2501; 0.7330 0.0087 0.7488; 0.7640 0.2449 0.0007; 0.7666 0.2416 0.5004; 0.7329 0.5099 0.2503; 0.7331 0.5079 0.7478; 0.7645 0.7377 0.9973; 0.7657 0.7421 0.5001", "O": "0.1363 0.1485 0.1303; 0.1174 0.1460 0.3767; 0.1326 0.1450 0.6242; 0.1235 0.1512 0.8715; 0.0657 0.4138 0.1826; 0.1843 0.4110 0.4307; 0.0660 0.4114 0.6810; 0.1850 0.4126 0.9332; 0.1330 0.6468 0.1246; 0.1179 0.6457 0.3754; 0.1342 0.6442 0.6240; 0.1171 0.6439 0.8735; 0.0723 0.9087 0.1982; 0.1877 0.9138 0.4382; 0.0652 0.9110 0.6835; 0.1901 0.9063 0.9264; 0.3841 0.1057 0.1256; 0.3686 0.1068 0.3765; 0.3836 0.1054 0.6251; 0.3680 0.1034 0.8754; 0.3170 0.3410 0.1814; 0.4339 0.3404 0.4310; 0.3155 0.3389 0.6817; 0.4337 0.3394 0.9307; 0.3836 0.6051 0.1251; 0.3674 0.6060 0.3748; 0.3835 0.6049 0.6251; 0.3680 0.6043 0.8746; 0.3182 0.8406 0.1801; 0.4347 0.8406 0.4298; 0.3176 0.8391 0.6810; 0.4374 0.8373 0.9318; 0.6319 0.1461 0.1250; 0.6173 0.1459 0.3751; 0.6334 0.1451 0.6248; 0.6147 0.1444 0.8753; 0.5663 0.4112 0.1799; 0.6840 0.4112 0.4311; 0.5654 0.4100 0.6802; 0.6825 0.4113 0.9295; 0.6328 0.6459 0.1252; 0.6167 0.6459 0.3753; 0.6329 0.6450 0.6248; 0.6171 0.6444 0.8744; 0.5684 0.9106 0.1811; 0.6845 0.9111 0.4299; 0.5661 0.9106 0.6797; 0.6862 0.9110 0.9304; 0.8771 0.1148 0.1312; 0.8675 0.1054 0.3767; 0.8837 0.1051 0.6251; 0.8594 0.1132 0.8711; 0.8166 0.3443 0.1814; 0.9341 0.3404 0.4319; 0.8166 0.3400 0.6800; 0.9353 0.3386 0.9331; 0.8818 0.6068 0.1237; 0.8669 0.6059 0.3739; 0.8825 0.6041 0.6224; 0.8665 0.5989 0.8727; 0.8234 0.8472 0.1722; 0.9341 0.8384 0.4322; 0.8157 0.8390 0.6796; 0.9314 0.8259 0.9230"}}, "run_times": ["one phase's search with PET-MAD, and its r²SCAN+rVV10 relaxations in our DFT code, 5 runs (96 atoms): 200 to 247 s each on 4 vCPUs (AMD EPYC).", "one phase's search with PET-MAD, and its r²SCAN+rVV10 relaxations in our DFT code, 5 runs (96 atoms): 160 to 223 s each on 8 vCPUs (AMD EPYC).", "tighter r²SCAN+rVV10 relaxations of the phases in our DFT code, 5 runs (96 atoms): 64 to 150 s each on 8 vCPUs (AMD EPYC, Intel Xeon).", "r²SCAN+rVV10 single points in our DFT code, with a search for lower electronic states and Bader charges (96 atoms): 1,455 s on 8 vCPUs (AMD EPYC).", "the phases, bands and saddle relaxed again in r²SCAN, in our DFT code, with steps from PET-MAD (96 atoms): 3,172 s on 4 vCPUs (AMD EPYC).", "tighter r²SCAN relaxations of the phases in our DFT code (96 atoms): 270 s on 8 vCPUs (AMD EPYC).", "r²SCAN single points in our DFT code, with a search for lower electronic states (96 atoms): 734 s on 8 vCPUs (AMD EPYC).", "the phases, bands and saddle relaxed again in PBEsol, in our DFT code, with steps from PET-MAD (96 atoms): 1,762 s on 4 vCPUs (AMD EPYC).", "tighter PBEsol relaxations of the phases in our DFT code (96 atoms): 217 s on 8 vCPUs (AMD EPYC).", "PBEsol single points in our DFT code, with a search for lower electronic states (96 atoms): 459 s on 8 vCPUs (AMD EPYC).", "the phases, bands and saddle relaxed again in LDA, in our DFT code, with steps from PET-MAD (96 atoms): 2,063 s on 4 vCPUs (AMD EPYC).", "tighter LDA relaxations of the phases in our DFT code (96 atoms): 183 s on 8 vCPUs (AMD EPYC).", "LDA single points in our DFT code, with a search for lower electronic states (96 atoms): 427 s on 8 vCPUs (AMD EPYC).", "HSE06 single points in our DFT code, with a search for lower electronic states (96 atoms): 117 s on one H200.", "r²SCAN+rVV10 single points in our DFT code, with a search for lower electronic states (96 atoms): 205 s on 16 vCPUs (AMD EPYC).", "HSE06 single points in our DFT code, with a search for lower electronic states (96 atoms): 119 s on one H100."]}